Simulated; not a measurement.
{"material": "amorphous SiO₂/largely crystalline HfO₂ with an oxide layer of 75% Mg and 25% Ge", "family": "dipole layers between amorphous silica and largely crystalline hafnia", "design": {"dopant": "Ge", "codopant": "Mg", "share": 75}, "added_cations_1e14_per_cm2": {"Ge": 1.81, "Mg": 5.44}, "method": "Learned potentials made this structure. NEP89 quenched the two films, and PET-MAD relaxed them, and then, with every mass set to 25 u, melted the middle of the stack at 5000 K, held it at 3200 K for 4.5 ps, cooled it to 1400 K in 9 ps and then to 100 K, and relaxed it. r²SCAN at 500 eV (PAW, Γ point, dipole correction) then relaxed it for up to 12 steps, towards 0.12 eV/Å. Atoms tagged 0 stayed where the potentials put them, and those tagged 2 moved as one body. The undoped stacks' and crystalline oxides' values were calculated beforehand in the DFT code, with the same PAW files. A threshold shift is the vacuum step of a blank, which is the same stack with a layer of HfO₂, less this stack's.", "check_against_measurements": "This method missed its check: for six elements, differences between mean shifts were 0.32 V off, where 0.25 was allowed and predicting no change gives 0.44. That supports a large change's direction, and not its size. The other quantities are unchecked. No measured shift was compared for Ge.", "limits": "There is no silicon channel, gate metal or fixed charge, and the layer was put at the interface by hand. The potentials have no explicit long-range electrostatics. PET-MAD's energies favour large dipoles more than r²SCAN's do, so it probably exaggerates differences between layers. The slab's free faces can set its gap. The melt's height is fixed by an assumed volume for each oxide, which the added thickness mostly repeats.", "note": "This is one small glass. Its step scatters from glass to glass by 0.6 to 1.2 V, depending on the layer, so only the mean of many is a prediction. A state's shares are as the DFT code divides it among the atoms, and another division would give other shares.", "zero_of_the_shifts": "The blank only adds HfO₂ to HfO₂, which should shift nothing, yet its vacuum step lies 0.26 ± 0.05 V from that of the stack with no layer, for an unknown cause. So the zero of these shifts is unsure by about that much, and those from the blank were mostly more negative than the measured ones.", "threshold_shift_of_all_cells_V": {"mean": -0.305, "standard_error": 0.086, "cells": 127, "mean_from_the_stack_with_no_layer": -0.042}, "r2SCAN": {"vacuum_step_hafnia_less_silica_eV": -0.97, "slab_gap_eV": 4.305, "highest_filled_state_shares": {"O": 0.95, "Si": 0.01, "Hf": 0.03, "Ge": 0.01, "Mg": 0.0}, "lowest_empty_state_shares": {"O": 0.44, "Si": 0.01, "Hf": 0.5, "Ge": 0.0, "Mg": 0.04}, "threshold_shift_V": 0.423, "largest_force_left_eV_per_angstrom": 0.117, "dopants": {"Ge": {"effective_coordination_number": 3.95, "oxygen_bond_angstrom": 1.758, "share_of_its_oxygens_on_Si": 0.38, "share_of_its_oxygens_on_Hf": 0.38}, "Mg": {"effective_coordination_number": 3.75, "oxygen_bond_angstrom": 2.002, "share_of_its_oxygens_on_Si": 0.47, "share_of_its_oxygens_on_Hf": 0.59}}, "Si_O_Si_bridges": 39, "oxygens_on_one_Si": 18, "O_O_bonds": 0}, "structure_from_the_learned_potentials": {"cell_angstrom": [10.5, 10.5, 28.0], "elements": "O O Si Si O O O O O Si O O O Si Si Si O O Si O Si O O Si O Si O Si O O O O O O O Si Si O Si O Si Si Si O O O Si Si O Si O O O O Si O O Si O O O O O O Si O O O O O Si O Hf O O O O Hf Hf Hf O O O O O Hf O Hf O Hf O O O O Hf Hf O O Hf O O O Hf Hf Hf O O O O Hf O O Hf O O Hf Hf O O O O O O O O Hf O Hf O O O O Hf O O O Hf Hf O Hf O O Hf O O Ge O Mg O Mg O Mg Ge O Mg O Mg O O Mg O O", "tags": "010111000101001111101011001110110110000000100001010000011011101101010011221212221111212121112222121211121222112221121122122111121112122122211212111111111111111111", "positions_angstrom": [[4.548, 9.423, 6.147], [9.819, 3.41, 9.249], [1.286, 8.733, 8.756], [0.595, 2.478, 9.657], [1.294, 10.409, 19.044], [3.362, 0.911, 10.464], [8.358, 1.677, 8.317], [8.595, 7.397, 7.61], [8.01, 4.345, 7.422], [4.719, 7.336, 9.798], [7.079, 8.586, 5.657], [0.647, 1.296, 10.785], [4.397, 6.359, 8.534], [4.321, 5.8, 7.037], [3.221, 6.316, 12.195], [10.308, 2.803, 14.058], [8.973, 8.55, 10.048], [8.052, 6.885, 12.13], [9.821, 7.389, 15.927], [0.946, 1.65, 8.299], [9.341, 7.284, 9.063], [2.76, 8.645, 8.068], [5.876, 1.196, 9.586], [5.373, 4.072, 11.754], [8.089, 6.135, 5.431], [7.242, 4.876, 6.078], [2.804, 7.263, 13.433], [4.326, 1.943, 9.669], [2.1, 10.434, 12.616], [6.336, 0.711, 5.175], [3.433, 7.118, 10.813], [1.968, 5.246, 12.296], [6.229, 2.314, 7.214], [6.14, 6.747, 10.346], [2.694, 2.667, 12.549], [0.662, 1.818, 6.688], [0.393, 9.435, 6.081], [3.767, 2.085, 8.149], [6.037, 2.273, 5.617], [2.039, 2.406, 6.112], [8.977, 3.139, 7.886], [6.831, 1.205, 8.215], [1.917, 0.283, 11.036], [0.237, 0.528, 5.782], [6.647, 10.227, 7.594], [4.456, 2.57, 5.476], [3.451, 2.866, 6.731], [5.527, 9.95, 15.246], [1.895, 8.942, 5.639], [1.622, 3.699, 11.948], [9.952, 2.892, 6.603], [6.951, 3.549, 5.105], [3.434, 4.455, 7.014], [9.718, 8.455, 5.488], [8.378, 7.651, 6.023], [4.68, 3.306, 10.464], [1.616, 3.561, 10.31], [3.227, 8.516, 6.494], [9.548, 3.768, 15.112], [4.68, 0.342, 14.188], [0.134, 3.484, 12.611], [3.613, 6.975, 6.167], [6.901, 4.524, 11.337], [4.973, 8.884, 9.65], [6.135, 9.835, 6.096], [8.664, 5.979, 9.786], [0.512, 7.299, 8.932], [5.528, 8.366, 14.899], [0.296, 9.447, 7.694], [5.799, 5.492, 6.471], [7.446, 5.999, 10.895], [1.519, 9.459, 10.179], [1.564, 0.067, 21.365], [5.399, 8.821, 20.886], [8.341, 7.191, 15.314], [0.196, 0.07, 22.838], [1.332, 7.008, 19.098], [9.401, 1.816, 22.465], [1.563, 7.067, 21.364], [9.401, 8.815, 22.468], [4.916, 6.767, 17.472], [5.384, 3.092, 13.032], [3.67, 1.58, 18.17], [9.228, 7.069, 19.195], [5.444, 7.07, 22.844], [6.434, 6.892, 15.862], [8.256, 0.066, 22.894], [5.908, 5.32, 18.66], [2.676, 1.817, 21.081], [10.328, 5.488, 18.748], [1.454, 3.665, 19.073], [6.333, 0.038, 19.117], [0.196, 7.07, 22.839], [8.256, 3.567, 22.892], [4.148, 8.815, 22.469], [6.812, 7.067, 21.37], [6.86, 3.06, 15.214], [0.149, 5.322, 20.881], [2.768, 10.478, 17.443], [7.924, 1.817, 21.082], [2.096, 10.432, 15.492], [0.586, 7.479, 14.907], [8.228, 3.389, 16.571], [1.564, 3.567, 21.364], [7.76, 0.022, 17.355], [8.255, 7.066, 22.895], [5.444, 0.069, 22.843], [7.925, 5.318, 21.081], [4.415, 3.958, 18.276], [5.51, 2.017, 18.788], [7.926, 8.816, 21.082], [5.444, 3.569, 22.844], [4.148, 5.316, 22.47], [1.257, 2.415, 14.738], [9.306, 1.409, 16.856], [4.149, 1.816, 22.471], [2.958, 1.378, 14.065], [6.463, 7.108, 19.381], [0.149, 8.821, 20.882], [5.398, 5.322, 20.887], [6.974, 8.608, 17.301], [0.196, 3.568, 22.837], [3.003, 3.568, 22.892], [7.133, 10.431, 15.297], [2.387, 5.286, 16.633], [10.425, 1.776, 18.655], [6.702, 3.566, 19.348], [6.813, 0.066, 21.371], [3.375, 8.731, 18.258], [7.212, 5.154, 17.146], [9.439, 3.594, 18.372], [3.004, 0.066, 22.893], [5.42, 8.665, 18.571], [0.149, 1.822, 20.88], [2.677, 8.817, 21.078], [9.165, 10.471, 18.914], [9.4, 5.317, 22.466], [6.812, 3.567, 21.37], [5.397, 1.822, 20.886], [2.688, 3.443, 17.38], [1.358, 1.766, 17.256], [3.003, 7.066, 22.892], [10.25, 8.709, 18.86], [2.676, 5.317, 21.08], [9.897, 8.824, 16.82], [5.344, 3.677, 14.725], [9.628, 1.329, 14.044], [2.897, 6.832, 17.83], [10.19, 6.116, 16.884], [5.998, 9.961, 10.733], [5.395, 5.406, 14.952], [1.291, 8.742, 13.527], [8.651, 8.519, 11.805], [9.826, 9.109, 12.926], [0.326, 0.892, 15.691], [7.393, 9.758, 12.036], [8.318, 0.003, 13.676], [4.855, 10.158, 16.756], [6.915, 1.862, 17.426], [1.954, 6.105, 14.865], [4.543, 5.37, 12.242], [3.858, 2.897, 15.405]]}, "structure_after_r2SCAN": {"cell_angstrom": [10.5, 10.5, 28.0], "elements": "O O Si Si O O O O O Si O O O Si Si Si O O Si O Si O O Si O Si O Si O O O O O O O Si Si O Si O Si Si Si O O O Si Si O Si O O O O Si O O Si O O O O O O Si O O O O O Si O Hf O O O O Hf Hf Hf O O O O O Hf O Hf O Hf O O O O Hf Hf O O Hf O O O Hf Hf Hf O O O O Hf O O Hf O O Hf Hf O O O O O O O O Hf O Hf O O O O Hf O O O Hf Hf O Hf O O Hf O O Ge O Mg O Mg O Mg Ge O Mg O Mg O O Mg O O", "tags": "010111000101001111101011001110110110000000100001010000011011101101010011221212221111212121112222121211121222112221121122122111121112122122211212111111111111111111", "positions_angstrom": [[4.548, 9.423, 6.147], [9.83, 3.414, 9.244], [1.286, 8.733, 8.756], [0.63, 2.519, 9.635], [1.544, 10.276, 18.781], [3.407, 0.901, 10.417], [8.358, 1.677, 8.317], [8.595, 7.397, 7.61], [8.01, 4.345, 7.422], [4.785, 7.337, 9.771], [7.079, 8.586, 5.657], [0.709, 1.346, 10.77], [4.397, 6.359, 8.534], [4.321, 5.8, 7.037], [3.391, 6.312, 12.172], [10.519, 2.792, 13.925], [8.99, 8.552, 10.002], [8.083, 6.884, 12.089], [9.959, 7.31, 15.697], [0.946, 1.65, 8.299], [9.358, 7.283, 9.044], [2.76, 8.645, 8.068], [5.892, 1.19, 9.584], [5.482, 4.044, 11.634], [8.089, 6.135, 5.431], [7.242, 4.876, 6.078], [3.001, 7.247, 13.412], [4.358, 1.948, 9.638], [2.19, 10.423, 12.529], [6.336, 0.711, 5.175], [3.507, 7.12, 10.789], [2.135, 5.235, 12.311], [6.229, 2.314, 7.214], [6.214, 6.729, 10.267], [2.844, 2.655, 12.389], [0.662, 1.818, 6.688], [0.393, 9.435, 6.081], [3.767, 2.085, 8.149], [6.037, 2.273, 5.617], [2.039, 2.406, 6.112], [8.977, 3.139, 7.886], [6.831, 1.205, 8.215], [1.957, 0.304, 10.975], [0.237, 0.528, 5.782], [6.647, 10.227, 7.594], [4.456, 2.57, 5.476], [3.451, 2.866, 6.731], [5.732, 9.864, 14.968], [1.895, 8.942, 5.639], [1.77, 3.715, 11.849], [9.952, 2.892, 6.603], [6.951, 3.549, 5.105], [3.434, 4.455, 7.014], [9.718, 8.455, 5.488], [8.378, 7.651, 6.023], [4.743, 3.346, 10.342], [1.692, 3.61, 10.213], [3.227, 8.516, 6.494], [9.775, 3.737, 14.994], [4.896, 0.254, 13.882], [0.284, 3.517, 12.494], [3.613, 6.975, 6.167], [7.011, 4.491, 11.245], [5.038, 8.886, 9.63], [6.135, 9.835, 6.096], [8.733, 5.963, 9.758], [0.512, 7.299, 8.932], [5.738, 8.278, 14.627], [0.296, 9.447, 7.694], [5.799, 5.492, 6.471], [7.511, 5.991, 10.847], [1.515, 9.474, 10.162], [1.846, -0.058, 21.093], [5.681, 8.696, 20.614], [8.507, 7.081, 15.049], [0.478, -0.055, 22.566], [1.605, 6.897, 18.822], [9.683, 1.691, 22.193], [1.845, 6.942, 21.092], [9.683, 8.69, 22.196], [5.137, 6.648, 17.235], [5.503, 2.989, 12.851], [3.9, 1.454, 17.973], [9.508, 6.943, 18.975], [5.726, 6.945, 22.572], [6.618, 6.798, 15.606], [8.538, -0.059, 22.622], [6.147, 5.196, 18.405], [2.958, 1.692, 20.809], [10.613, 5.371, 18.487], [1.721, 3.565, 18.84], [6.582, -0.09, 18.844], [0.478, 6.944, 22.566], [8.538, 3.442, 22.62], [4.43, 8.69, 22.197], [7.094, 6.942, 21.098], [7.127, 2.973, 14.951], [0.43, 5.197, 20.609], [3.022, 10.376, 17.192], [8.206, 1.692, 20.81], [2.309, 10.362, 15.251], [0.717, 7.41, 14.686], [8.432, 3.282, 16.395], [1.845, 3.442, 21.092], [8.002, -0.118, 17.114], [8.537, 6.941, 22.623], [5.726, -0.056, 22.571], [8.207, 5.193, 20.809], [4.676, 3.82, 18.002], [5.755, 1.901, 18.526], [8.208, 8.691, 20.81], [5.726, 3.444, 22.572], [4.43, 5.191, 22.198], [1.483, 2.398, 14.572], [9.542, 1.297, 16.643], [4.431, 1.69, 22.199], [3.174, 1.331, 13.872], [6.725, 6.983, 19.109], [0.431, 8.696, 20.61], [5.68, 5.196, 20.615], [7.161, 8.494, 17.026], [0.478, 3.443, 22.564], [3.285, 3.442, 22.62], [7.33, 10.348, 15.073], [2.565, 5.16, 16.403], [10.661, 1.643, 18.42], [6.97, 3.444, 19.069], [7.095, -0.059, 21.099], [3.631, 8.627, 18.001], [7.438, 5.062, 16.892], [9.701, 3.484, 18.152], [3.286, -0.059, 22.621], [5.658, 8.533, 18.344], [0.43, 1.696, 20.607], [2.959, 8.692, 20.806], [9.404, 10.346, 18.698], [9.682, 5.192, 22.194], [7.094, 3.442, 21.098], [5.679, 1.697, 20.614], [2.924, 3.323, 17.156], [1.602, 1.652, 17.033], [3.285, 6.941, 22.619], [10.495, 8.589, 18.615], [2.958, 5.192, 20.808], [10.002, 8.747, 16.583], [5.576, 3.558, 14.546], [9.848, 1.324, 13.866], [3.139, 6.737, 17.532], [10.372, 6.052, 16.65], [5.961, 9.985, 10.805], [5.594, 5.281, 14.74], [1.446, 8.716, 13.412], [8.705, 8.507, 11.755], [9.933, 9.104, 12.815], [0.558, 0.833, 15.472], [7.473, 9.768, 11.968], [8.488, 0.068, 13.488], [5.048, 10.088, 16.46], [7.14, 1.726, 17.153], [1.992, 5.953, 14.654], [4.691, 5.344, 12.154], [4.107, 2.762, 15.241]]}, "run_times": ["melt and quench of 2 cells with the learned potential PET-MAD, 64 runs (162 atoms): 1,965 to 5,062 s each on 4 vCPUs (AMD EPYC, Intel Xeon).", "r²SCAN relaxation, 128 runs (162 atoms): 95 to 1,274 s each on 16 vCPUs (AMD EPYC, Intel Xeon).", "HSE06 single point, 3 runs (162 atoms): 422 to 584 s each on 16 vCPUs (AMD EPYC)."]}